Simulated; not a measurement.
{"step": "Nb(Cp)* + H* → Nb* + CpH*", "abbreviations": {"CpH": "cyclopentadiene, C5H6", "Cp": "cyclopentadienyl, C5H5"}, "face": "NbSi₂(10-12)", "about": "Part of a network of reactions for the thermal atomic layer deposition of NbSi2 on itself. The slab was cut from the crystal at rev-vdW-DF2's lattice (a = 4.810, c = 6.607 Å), and is 7.6 Å thick, with its lowest 52% of atoms held and Si outermost. In rev-vdW-DF2 it had the lowest surface energy, by only 1 to 3%, of 24 endings of 6 low-index faces that aren't polar, each in its smallest cell, at chemical potentials midway between those of the film's equilibria with its two neighbouring solids. In rev-vdW-DF2's tests of this slab with Cl, CO and an adatom, a finer k-mesh than the energies' moved an energy of adsorption by up to 0.006 eV (0.5%), a wider cell (where the site was the same) by 0.01 eV (1.0%), and more held layers by 0.03 eV (2.5%), where the percentages are of those energies' mean size.", "method": "Plane-wave PAW DFT in our DFT code. rev-vdW-DF2 made the structures and vibrations, from starts that learned potentials proposed, and r²SCAN+rVV10, optB88-vdW and RPBE are single points on those structures. optB88-vdW is close kin to rev-vdW-DF2, so their agreement shows little, and RPBE has no dispersion, so it binds large fragments too weakly. A star marks what is adsorbed. Each fragment is alone in its cell on a clean face, where a film that grows is crowded and rough. Energies are electronic, with no zero-point energy unless they say so. The slab is Nb27Si60, with its lowest 45 atoms held, in a cell of 1.53 nm² by 25 Å, with a dipole correction. Its k-mesh is 2×2 shifted for structures and 3×3 shifted for energies, which are extrapolated from a Gaussian smearing of 0.2 eV. Each energy had a search for lower electronic states. rev-vdW-DF2's also tested for a magnet, and the other methods have spin only where it found one. Wavenumbers are with the slab held still, so by the reduced mass the stretch of a bond to one of its atoms is too low, by up to about half where that atom is much the lighter. Reactants and products are each at their lowest found, and apart, from runs that aren't among those timed here. Atoms count as bonded within 1.22 times the sum of their covalent radii plus 0.1 Å, and hollows of different stacking aren't told apart.", "search": "The learned potential PET-MAD began 64 scans, and refined the lowest. Another learned potential climbed from 32 copies of the lowest tops. DFT tried 2 of the lowest paths, and a lower one may exist. Moves between sites and conformers are taken to be faster than the step. One calculator jumped between all these structures, which is the likely cause of any warning on its trajectory's energy.", "known_errors": ["Against 15 barriers of small molecules on Ru, Rh, Ir and NiAl, derived from measurements (three are those of functionals that match molecular beams, one of them RPBE), the mean absolute error was 0.41 eV (46% of the mean size) in rev-vdW-DF2, 0.50 (55%) in r²SCAN+rVV10, 0.35 (39%) in optB88-vdW and 0.16 (18%) in RPBE. On average rev-vdW-DF2 put the 7 from the gas 0.56 eV (77%) too low, the 5 splittings on the surface 0.29 eV (31%) too low and the 3 recombinations 0.28 eV (22%) too high. In rev-vdW-DF2, 29 differences between them of over 0.2 eV (0.87 on average) were 58% off, and 86% had the right sign. So rev-vdW-DF2 missed our pass mark (0.2 eV and 25%, with differences under 50% off and 85% right in sign). RPBE met it. Trends between faces are barely tested. No measured case had a halogen, a precursor or a large ligand, or was on Mo or a silicide.", "In all 26 whole reactions that were checked against tabulated enthalpies (of metal halides, carbonyls and RuO₄), all four methods put the way from the gaseous precursor to the film too far uphill, by a mean 1.6 to 1.9 eV a molecule (47% to 57% of the mean size). Their spread doesn't show this error, and how it's shared among the steps is unknown.", "A random 162 steps were searched again on PET-MAD alone, about three times as hard and from another seed. In rev-vdW-DF2 its top was over 0.1 eV lower (about 14% of a typical barrier) in 24, and that much higher in 11. Only 10 of the lower ones were converged saddles that lead to the products, and those were at most 0.5 eV lower.", "As a test of the program alone, VASP made r²SCAN+rVV10 single points on the same structures for 1099 steps of smaller fragments without spin. Its barriers differed from our DFT code's by a mean 0.004 eV (0.6% of their mean size), and by at most 0.03."], "outcome": "The top is a saddle that was converged on DFT's forces, with a negative curvature along its mode. DFT relaxations from its two sides gave the structures before and after it. Those could stop at 0.05 eV/Å, so either may be a shelf and no true minimum. It's the highest point of a path of several stages, not all of which DFT followed.", "reaction_energy_eV": {"rev-vdW-DF2": 2.09, "r²SCAN+rVV10": 1.94, "optB88-vdW": 2.07, "RPBE": 2.35, "range": "0.41 eV, 19% of their mean size (0.15 eV without RPBE)", "signs": "agree"}, "in_rev-vdW-DF2": {"apart": {"Nb(Cp)*": "Nb to 2 Nb and 5 Si", "H*": "H to 1 Nb and 1 Si", "Nb*": "Nb to 3 Nb and 6 Si", "CpH*": "C to 1 Nb (×2); C to 1 Si (×2)"}, "along_the_path": {"before": {"eV_against_the_top_on_the_structures_mesh": -0.84, "parting_Nb1–C2_Å": 2.39, "forming_C6–H12_Å": 1.1, "bonded": "Nb to 2 Nb and 3 Si; C to 1 Nb (×3); C to 1 Si"}, "top": {"eV_against_the_top_on_the_structures_mesh": 0.0, "parting_Nb1–C2_Å": 3.5, "forming_C6–H12_Å": 1.1, "bonded": "Nb to 2 Nb and 4 Si; C to 1 Nb (×3); C to 1 Si"}, "after": {"eV_against_the_top_on_the_structures_mesh": -0.07, "parting_Nb1–C2_Å": 3.93, "forming_C6–H12_Å": 1.1, "bonded": "Nb to 2 Nb and 4 Si; C to 1 Nb (×3); C to 1 Si"}}, "at_the_top": {"bonds_to_the_slab_Å": {"Nb1–Nb(s)": [2.49, 3.36], "Nb1–Si(s)": [2.55, 2.61, 2.66, 3.22], "C2–Nb(s)": [2.48], "C4–Si(s)": [1.92], "C8–Nb(s)": [2.59], "C10–Nb(s)": [2.73]}, "own_bonds_Å": {"C2–C4": 1.54, "C4–C6": 1.54, "C6–C8": 1.52, "C2–C10": 1.46, "C8–C10": 1.4}, "bader_charge_e": -0.44, "bader_charges_e": {"Nb1": 0.6, "C2": -0.27, "C4": -0.58, "C6": 0.05, "C8": -0.18, "C10": -0.13}, "work_function_eV": {"clean": 4.98, "with_it": 4.25}, "d_band_centre_of_the_bonded_atoms_when_clean_eV": 0.61, "largest_move_of_a_slab_atom_Å": 0.26, "wavenumbers_cm-1": "63 83 124 130 145 201 217 223 307 454 539 661 694 745 776 867 883 903 933 962 977 997 1066 1122 1150 1186 1246 1309 1404 1435 2848 2865 2970 3025 3046 3094", "structure_Å": "Nb1 0.00 0.00 0.76; C2 3.04 -1.61 1.41; H3 2.34 -0.97 1.98; C4 4.53 -1.46 1.74; H5 4.84 -0.50 2.17; C6 4.94 -2.73 2.50; H7 4.74 -2.64 3.59; C8 3.96 -3.73 1.91; H9 3.91 -4.77 2.24; C10 2.81 -3.04 1.52; H11 1.81 -3.47 1.49; H12 6.00 -2.99 2.37; Nb(s) -0.35 -0.06 -1.70; Nb(s) 2.60 -1.20 -1.00; Si(s) -2.67 -1.20 -0.58; Si(s) 0.68 2.23 -0.51; Si(s) 0.12 -2.38 -0.29; Si(s) -2.15 1.22 0.12; Si(s) 5.11 -1.73 -0.07; Nb(s) 4.06 -4.14 -0.64"}}, "doubts": ["Some of these results are doubtful; see the notes after them."], "notes_on_the_results": {"doubts": ["Nb* moves an atom of the slab by 0.81 Å, so it doesn't simply lie on the face as that was cut.", "On a rigid slab the saddle has no imaginary mode, so its lowest one is left out of the rates."]}, "run_times": ["a search for a fragment's poses with the learned potential PET-MAD (98 atoms): 866 s on 16 vCPUs (Intel Xeon).", "a search for a step's saddles with the learned potential PET-MAD (99 atoms): 4,891 s on 16 vCPUs (Intel Xeon).", "rev-vdW-DF2 search for a saddle and its ends in our DFT code, with the learned potential PET-MAD choosing the steps (99 atoms): 1,189 s on 16 vCPUs (AMD EPYC).", "rev-vdW-DF2 relaxation of a slab in our DFT code (87 atoms): 33 s on 16 vCPUs (AMD EPYC).", "rev-vdW-DF2 single point on a slab in our DFT code, with a search for lower electronic states, 3 runs (87 to 99 atoms): 16 to 467 s each on 16 vCPUs (AMD EPYC, Intel Xeon).", "r²SCAN+rVV10 single point on a slab in our DFT code, with a search for lower electronic states, 2 runs (87 to 99 atoms): 89 to 254 s each on 16 vCPUs (AMD EPYC, Intel Xeon).", "optB88-vdW single point on a slab in our DFT code, with a search for lower electronic states, 2 runs (87 to 99 atoms): 48 to 56 s each on 16 vCPUs (AMD EPYC).", "RPBE single point on a slab in our DFT code, with a search for lower electronic states, 2 runs (87 to 99 atoms): 24 to 148 s each on 16 vCPUs (AMD EPYC, Intel Xeon).", "searches for saddles and their ends with a learned potential, and not DFT (99 atoms): 29 s on one shared H100.", "rev-vdW-DF2 force constants of an adsorbate by finite differences in our DFT code, 2 runs (99 atoms): 588 to 830 s each on 16 vCPUs (AMD EPYC, Intel Xeon)."]}